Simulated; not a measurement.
{"formula": "Cu3Al", "space_group": "Pm-3m", "property": "dilute substitutional solute", "of": {"solute": "P"}, "method": {"name": "r²SCAN supercell, relaxed in a fixed cell and corrected for its strain", "program": "dft", "known_error": "In pure non-magnetic metals, plain r²SCAN missed 22 measured heats of solution by 0.13 eV on average and up to 0.5, 32 changes of volume by 0.6 Å³ and up to 3.8, with transition metals' the worst, and 18 bindings with a vacancy by 0.07 eV and up to 0.2, and all three heats at saturation were 0.3 to 0.7 eV too high; no compound was checked."}, "notes": ["One atom of P took the place of one of Al or Cu in a supercell of 64 atoms that repeats every 10.3 Å, and the atoms were relaxed in the fixed cell. Each of two unlike sites was calculated.", "No site between the atoms was calculated. Each relaxation kept its starting symmetry, so a lower form with less would have been missed. Zero-point motion and the entropy of vibrations are left out."], "structure": {"cell": {"a": 3.642}, "sites": [["Cu", "3c", 0, 0.5, 0.5], ["Al", "1a", 0, 0, 0]], "relaxed_in": "r²SCAN", "starting_structure": "an ordered model of a disordered alloy, made by putting other elements into a structure from the Materials Project or the Crystallography Open Database and relaxing it with the learned potential PET-OMat"}, "values": {"replaces": "Al", "heat_of_solution_from_its_element_eV": 0.4, "chemical_potential_of_the_replaced_atom_for_that_heat_from_its_element_eV": -0.61, "heat_of_solution_at_saturation_eV": 1.28, "change_of_volume_Å3_per_solute_atom": -1.3}, "ground_state": {"method": "r²SCAN", "program": "dft", "energy_above_hull_meV_per_atom": 11, "magnetic_order": "none"}, "notes_on_the_results": {"notes": ["Its heat of solution on Al is 0.40 eV, counted from black P (space group Cmce; measured enthalpies usually start from red P or else from white P, which lies higher). That is for the growth of the host that favours the solute most, with a chemical potential, counted from the element at 0 K, of −0.61 eV for Al, in equilibrium with solid Cu₁₀Al₃ (structure by analogy). It would be 0.80 eV on Cu, in the growth that favours each. At saturation the heat on Al is 1.28 eV, with chemical potentials, counted from the elements at 0 K, of −0.88 eV for P and −0.61 eV for Al, in equilibrium with solid Cu₁₀Al₃ (structure by analogy) and solid AlP from the Materials Project. That heat depends on how stable solid Cu₁₀Al₃ really is, for which only a predicted structure was used. The higher that is, the less dissolves.", "Relaxing moves the nearest atoms: 12 Cu by 0.01 Å inwards on average. By the cell's stress and the host's bulk modulus, each atom of P would shrink the crystal by 1.3 Å³, or 11% of a mean atom's volume. No moment was put on the solute.", "The remaining notes are on the crystal's structure and ground state.", "The crystal lies 11 meV per atom above another structure of this formula, one from the Materials Project in space group Pmmn."]}, "run_times": {"this_property": ["Choice of a supercell: 3 s on 16 vCPUs (AMD EPYC).", "r²SCAN single point, 3 runs (4 atoms, 3,456 k-points): 7 to 11 s each on 4 vCPUs (AMD EPYC), summing to 27 s.", "r²SCAN single point, 4 runs (64 atoms): from 29 s (3×3×3 k-mesh, spin-polarised) to 84 s (6×6×6 k-mesh) on 16 vCPUs (AMD EPYC), summing to 3.6 min.", "r²SCAN relaxation in a fixed cell, 4 runs (64 atoms, 3×3×3 k-mesh): from 25 s to 35 s (both of those: 4 steps) on 16 vCPUs (AMD EPYC), summing to 2.0 min.", "Together these used 92 vCPU-minutes.", "Its runs, timed or not, include those on the perfect crystal, but not any shared ones behind its elements' energies and its competing phases."]}}